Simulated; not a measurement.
{"formula": "Ca2HfZrO6", "space_group": "P2_1/c", "property": "point defect", "of": {"defect": "Li on Ca's site"}, "method": {"name": "HSE06 supercell at one k-point, with the atoms held where r²SCAN left them after a search in PBEsol, and corrected for its size", "program": "VASP 6.6.1, with our DFT code for the band gap and the permittivities, and pydefect 0.10.1 for the correction", "known_error": "Only two deep acceptors' levels were checked, which were 0.06 and 0.13 eV deeper than measured; it binds localised holes less deeply than our study in r²SCAN, by up to 2 eV in the widest gaps."}, "notes": ["Charges from +3 to −1 were calculated, in a supercell of 80 atoms whose images lie 11.1 Å apart. There, at one mean-value k-point, away from Γ, VASP relaxed 16 defect structures with PBEsol, and then, with r²SCAN, the best at each charge that the defect held. A relaxation stops, often at its first step in the second functional, once it is predicted to gain under 4 meV more in the first or 8 meV in the second, and that gain is counted. One that runs out of steps may have up to 50 meV left. The size correction (after Kumagai and Oba) uses a static permittivity of 27 to 45 by axis.", "This Li has no valence electron left to give once the defect's charge is −1, so at +1 the further holes are on the host's atoms. Only the nearest neighbours are listed, so longer bonds may be left out.", "The remaining notes are on the crystal's structure and ground state.", "The gap in r²SCAN is typically 20 to 30% too narrow, by our tests."], "caution": "Some of these results are doubtful; see the notes after them.", "values": {"host_band_gap_eV": 5.86, "stable_charges": null, "transition_levels": [{"charges": "+2/+1", "above_valence_band_eV": null, "below_conduction_band_eV": null}, {"charges": "+1/-1", "above_valence_band_eV": null, "below_conduction_band_eV": null}]}, "structure": {"cell": {"a": 5.567, "b": 5.753, "c": 9.737, "beta": 124.85}, "sites": [["Ca", "4e", 0.2367, 0.051, 0.7501], ["Hf", "2a", 0, 0, 0], ["Zr", "2d", 0.5, 0, 0.5], ["O", "4e", 0.1407, 0.2016, 0.4436], ["O", "4e", 0.2449, 0.6998, 0.444], ["O", "4e", 0.3549, 0.0401, 0.2489]], "relaxed_in": "r²SCAN", "starting_structure": "a calculated one from the Alexandria database"}, "ground_state": {"method": "r²SCAN", "program": "our DFT code", "energy_above_hull_meV_per_atom": 0, "magnetic_order": "none"}, "notes_on_the_results": {"notes": ["VASP then ran HSE06 on four of the defect's structures and on the perfect cell, with the atoms held. Those are the states that were stable in r²SCAN or might become so, and the hybrid hasn't tested any other charge. The valence-band top is the perfect cell's highest level, moved by r²SCAN's step from its k-point to the true top, and the gap of 5.9 eV is HSE06's by our DFT code. These values leave out spin–orbit coupling, which narrows the ground state's gap by 0.03 eV.", "The study in r²SCAN has these doubts. The closed shell at a charge of +1 came out unstable beside a stable open one, from whose structure it wasn't started. So a lower form or spin of it may have been missed, and its energy and levels aren't settled. By this method a hole also traps itself in the perfect crystal, by 0.66 eV, so no more than the rest of its depth binds it to the defect. The hybrid ran only on its structures, so a level beside a charge of +1 isn't settled here either.", "As the Fermi level rises through the gap, the defect's charge seems to go from +2 to +1, then −1. (+2/+1) isn't settled, and came out 0.68 eV above the valence-band top and 5.17 eV below the conduction-band bottom. (+1/−1) isn't settled, and came out 0.77 eV above the valence-band top and 5.09 eV below the conduction-band bottom. It takes more than one electron at once, but there the charge 0 lies 0.09 eV higher, so near that a negative U isn't shown.", "Counting from the valence-band top, the study from r²SCAN's energies, in the same gap, has (+2/0) unsettled at 0.58 eV; (0/−1) at 0.97 eV. That study's energy at a charge of 0 isn't plain r²SCAN's, whose self-interaction tends to spread a carrier. The trapped hole's energy is taken from its orbital, as calculated in the same structure without that carrier. Not all of that study's levels are settled.", "At a charge of −1, it has 3 O at 2.02 to 2.08 Å, where Ca had 6 O at 2.33 to 2.65 Å (of which 3 O are now 3.43 to 3.53 Å away), and lies 0.9 Å off the site. At a charge of +1, it has 3 O at 1.94 to 1.99 Å, where Ca had 6 O at 2.33 to 2.65 Å (of which 3 O are now 2.99 to 3.40 Å away), and lies 0.7 Å off the site, and one O atom has moved 1.4 Å off its site, and two O have formed a bond of 1.52 Å. At a charge of +2, with one unpaired electron and 81% of the atoms' spin on two O, it has 3 O at 1.93 to 2.04 Å, where Ca had 6 O at 2.33 to 2.65 Å (of which 3 O are now 2.96 to 3.24 Å away), and lies 0.7 Å off the site, and one O atom has moved 1.6 Å off its site, and two O have formed a bond of 1.45 Å.", "With self-interaction taken out, the study in r²SCAN traps a hole 0.97 eV from the valence-band top, at a charge of 0. Methods can differ by half an eV or more on such a carrier, even on one structure.", "HSE06 often makes so wide a gap too narrow, by a few tenths of an eV or, in the widest, by over 2 eV, so levels may lie further from one edge or both than is given, and one just inside the true gap may be missed."]}, "run_times": {"this_property": ["Our DFT code, r²SCAN single point (20 atoms, 36 k-points): 16 s on 4 vCPUs (Intel Xeon).", "Our DFT code, HSE06 single point with band energies (20 atoms, 24 k-points, bands at 3 k-points): 71 s on 16 vCPUs (AMD EPYC).", "Our DFT code, r²SCAN single point with band energies (20 atoms, 72 k-points, bands at 4 k-points): 28 s on 4 vCPUs (Intel Xeon).", "Our DFT code, r²SCAN DFPT Γ-point phonons, permittivity and Born charges with their ground state (20 atoms, 36 k-points, further k-points of its own for the field's response): 61 s on 16 vCPUs (AMD EPYC).", "pydefect, finite-size charge corrections, 30 runs: 1 to 3 s each on 4 vCPUs (AMD EPYC), summing to 64 s.", "Its runs, timed or not, include those on the perfect crystal, and the semilocal search for the defect's structures."]}}